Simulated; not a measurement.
{"formula": "Cs2TlYbF6", "space_group": "Fm-3m", "property": "relaxed structure and formation energy", "method": {"name": "r²SCAN", "program": "dft", "known_error": "On oxides and halides in our tests, it missed measured formation enthalpies by 0.07 eV per atom and volumes by 1% on average. Its competing phases and elements may have used any of our builds. Put on one zero, their energies agreed within 0.13 meV per atom in nine of ten, but about one magnetic run in fifty ended in another state."}, "notes": ["A learned potential took the relaxation's first steps, and DFT finished it. No distortion of lower symmetry was looked for, except any that an order of spins or orbitals brings, so the crystal may be unstable against one.", "The values with spin–orbit coupling rest on a further run, with no atom moved and the spins started along c. All the others leave it out.", "The hull is built from a list of measured and predicted phases of these elements, in the same method. Most of those were relaxed by a learned potential and then loosely by DFT, which in a few left the potential's cell as it was.", "Without spin–orbit coupling, which lowers free atoms of Tl, Pb, Bi and Po, the cohesive energy is too high.", "The formation energy is relative to bcc Cs, hcp Tl, fcc Yb and F₂ molecules.", "Our list of phases has no other structure of this formula, so none was compared.", "r²SCAN binds trivalent Yb too weakly, by about 0.6 eV for each Yb atom beyond its usual error, and divalent YbCl₂ by 0.4, in our tests against measurement. It also puts Yb's filled 4f levels too high, which narrows the gap of a compound of divalent Yb or closes it.", "Beside the open 4f shell of trivalent Ce, Eu or Yb, the gap in r²SCAN usually opens at the 4f levels, and was 4 to 8 times too narrow in our tests on five oxides.", "With spin–orbit coupling a gap in r²SCAN is usually too narrow, so it needn't be nearer the real one than the gap without.", "r²SCAN can choose the wrong magnetic order, or give one to a crystal that really has none."], "caution": "Some of these results are doubtful; see the notes after them.", "values": {"formation_energy_eV_per_atom": -3.226, "energy_above_hull_meV_per_atom": 9, "cohesive_energy_eV_per_atom": 4.3, "band_gap_eV": 0.98, "gap_is_direct": false, "least_direct_gap_eV": 1.02, "density_g_per_cm3": 5.72, "volume_Å3_per_atom": 21.99, "magnetic_order": "ferromagnetic", "kind_of_order_is_decided_in_this_method": false, "net_moment_μB_per_formula_unit": 1.0, "formation_energy_with_spin_orbit_eV_per_atom": -3.219, "band_gap_with_spin_orbit_eV": 0.81, "dimensions_of_bonding": 3, "is_polar": false, "nearest_neighbours_Å": {"Yb–F": 2.13, "Tl–F": 2.66, "Cs–F": 3.4}, "neighbours": {"Cs": "12 F at 3.40 Å [CsF₁₂ cuboctahedron]", "Tl": "6 F at 2.66 Å [TlF₆ octahedron]", "Yb": "6 F at 2.13 Å [YbF₆ octahedron]", "F": "1 Yb at 2.13 Å, 1 Tl at 2.66 Å and 4 Cs at 3.40 Å"}, "lowest_mixture_of_other_formulas": [{"formula": "Cs2YbF5", "space_group": "C2/m", "share_of_atoms": 0.8, "formation_energy_eV_per_atom": -3.574, "structure_is_by_analogy": true}, {"formula": "TlF", "space_group": "Pbcm", "share_of_atoms": 0.2, "formation_energy_eV_per_atom": -1.882, "structure_is_from": "the Materials Project"}], "energy_above_that_mixture_meV_per_atom": 9}, "structure": {"cell": {"a": 9.581}, "sites": [["Cs", "8c", 0.25, 0.25, 0.25], ["Tl", "4a", 0, 0, 0], ["Yb", "4b", 0.5, 0.5, 0.5], ["F", "24e", 0.2772, 0, 0]], "relaxed_in": "r²SCAN", "before_relaxation": {"source": "a guess, made by putting other elements into another crystal's structure, and relaxing or resizing it with learned potentials", "space_group": "Fm-3m", "cell": {"a": 9.54}, "sites": [["Cs", "8c", 0.25, 0.25, 0.25], ["Tl", "4a", 0, 0, 0], ["Yb", "4b", 0.5, 0.5, 0.5], ["F", "24e", 0.2761, 0, 0]]}}, "notes_on_the_results": {"notes": ["Another state ties with parallel spins, which are shown by convention.", "The lowest orders that were compared lie within 1 meV per magnetic atom of each other, so in this method the crystal would order only below about 10 K, if at all, unless other pairs of spins couple more strongly.", "Through its 6 F, Tl shares corners with 6 Yb. Through its 6 F, Yb shares corners with 6 Tl. That count leaves out Cs.", "The relaxed crystal is itself among the listed phases, one built by analogy with a form of Cs₂TlYF₆.", "The magnetic order is undecided, since the lowest states are too close to rank with confidence.", "A distortion to a lower symmetry strains the crystal by up to 0.4% and shifts atoms by up to 0.04 Å, which is averaged out in the structure that is given.", "The band gap is indirect, from L to X. Both edges of the gap belong to the minority spin. The least direct gap within one spin lies at L."]}, "run_times": {"relaxation_and_ground_state": ["The learned potential PET-MAD, first guess at the structure, which DFT may not use (10 atoms): 8 s on 4 vCPUs (AMD EPYC).", "r²SCAN single point, 11 runs: from 7 s (10 atoms, 5×5×5 k-mesh, light settings) to 82 s (10 atoms, 432 k-points, spin-polarised) on 4 vCPUs (Intel Xeon), summing to 5.6 min.", "r²SCAN relaxation (10 atoms, 6×6×6 k-mesh, spin-polarised, 5 steps): 42 s on 16 vCPUs (Intel Xeon).", "r²SCAN single point, 5 runs (20 atoms, spin-polarised): from 4 s (64 k-points, light settings) to 32 s (96 k-points) on 16 vCPUs, summing to 55 s.", "r²SCAN single point, 4 runs (spin-polarised): from 10 s (10 atoms, 4×4×4 k-mesh, light settings) to 30 s (10 atoms, 6×6×6 k-mesh) on 4 vCPUs (Intel Xeon), summing to 77 s.", "r²SCAN relaxation, 2 runs (spin-polarised, 7 steps): 10 s (10 atoms, 108 k-points) and 22 s (20 atoms, 49 k-points) on 16 vCPUs.", "r²SCAN single point with band energies (10 atoms, 6×6×6 k-mesh, bands at 66 k-points, spin-polarised): 10 s on 16 vCPUs (AMD EPYC).", "r²SCAN single point with band energies, 2 runs (10 atoms, spin-polarised): 20 s (4×4×4 k-mesh, bands at 12 k-points) and 38 s (6×6×6 k-mesh, bands at 10 k-points) on 4 vCPUs (Intel Xeon).", "r²SCAN+SOC single point with band energies, 2 runs (10 atoms, 4×4×4 k-mesh): 20 s (with a search for the band edges over many further k-points) and 45 s (bands at 12 k-points) on 16 vCPUs (Intel Xeon).", "Together these used 86 vCPU-minutes."]}}